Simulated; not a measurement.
{"formula": "TmSnGe", "space_group": "Cmcm", "property": "Mössbauer parameters", "of": {"nucleus": "119Sn"}, "method": {"name": "r²SCAN", "program": "our DFT code", "known_error": "In our tests its isomer shifts missed 27 measured ones by 0.12 mm/s on average, and its splittings were typically a quarter off, and too large for tin(II)."}, "notes": ["The parameters are for atoms at rest. Velocities are for the γ ray of 23.87 keV. The splitting has the sign of eQVzz, for the excited level's tabulated quadrupole moment Q of −132 mb (Stone, IAEA, INDC(NDS)-0833, 2021).", "The isomer shift is against CaSnO₃ or SnO₂, from the density at the nucleus by a straight line that is fitted to the measured shifts of 27 sites. How well it ranks similar crystals hasn't been tested. Any hyperfine field from the 4f moments of Tm is left out.", "Spin–orbit coupling is left out, which can move the gradients at and beside Sn. In our tests it moved some heavy elements' by next to nothing, and Bi's in Bi₂Se₃ by over half.", "The remaining notes are on the crystal's structure and ground state.", "Tm is calculated as trivalent, with its 4f electrons held in the core, so their moment and levels are left out. Its PAW file is pslibrary's, regenerated with an added f projector that was set by agreement with VASP.", "r²SCAN puts grey tin, the reference for Sn, about 0.1 eV per atom too far below white tin, the metal (against the real difference in Mehl et al., arXiv:2010.07168). So a metal's formation energy can be about 0.1 eV too high for each Sn atom, as our fit to measured intermetallics also finds, with a wide scatter. That changes its energy above the hull only where elemental Sn is a competing phase.", "The ground state's values with spin–orbit coupling are our DFT code's without it, plus the changes that VASP finds in r²SCAN, since our DFT code can't add it with our PAW files that hold 4f electrons in the core."], "values": {"sites": {"Sn": {"isomer_shift_mm_per_s": 2.07, "quadrupole_splitting_mm_per_s": 1.34, "Vzz_1e21_V_per_m2": -16.2, "asymmetry": 0.13, "Vzz_axis": "along b"}}}, "structure": {"cell": {"a": 4.216, "b": 16.208, "c": 4.01}, "sites": [["Tm", "4c", 0, 0.0948, 0.25], ["Sn", "4c", 0, 0.7444, 0.25], ["Ge", "4c", 0, 0.4475, 0.25]], "relaxed_in": "r²SCAN", "starting_structure": "a calculated one from the Open Quantum Materials Database"}, "ground_state": {"method": "r²SCAN", "program": "our DFT code", "energy_above_hull_meV_per_atom": 2, "magnetic_order_without_4f_moments": "none"}, "notes_on_the_results": {"notes": ["By Löwdin's projections, Sn's valence shell holds 1.36 s and 2.70 p electrons, of which the p orbital along the axis of Vzz holds 1.07 electrons, and the two across it 0.82 each on average. These counts move charge from anions to cations, so they compare only between sites with like neighbours, and to about 0.03 electron. In our tests such counts followed large changes of a gradient, but not always those of about 10%. In a few test crystals an s electron was worth about +3.6 mm/s of shift, and a p electron −0.4."]}, "run_times": {"this_property": ["Our DFT code, r²SCAN single point with electric field gradients (6 atoms, 2,940 k-points): 15 s on 16 vCPUs (AMD EPYC).", "Our DFT code, r²SCAN single point with electric field gradients (6 atoms, 1,350 k-points): 28 s on 4 vCPUs (AMD EPYC).", "Our DFT code, r²SCAN single point (6 atoms, 630 k-points): 23 s on 4 vCPUs (AMD EPYC).", "Together these used 7.4 vCPU-minutes."]}}